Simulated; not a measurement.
{"formula": "KCoIrCl6", "space_group": "C2", "property": "electric field gradients and quadrupole couplings", "method": {"name": "r²SCAN+U+rVV10 (U = 2.3 eV on Co)", "program": "dft", "known_error": "These runs use the DFT code's usual PAW data, as the ground state did."}, "notes": ["The gradients are for atoms at rest. Vzz is the tensor's principal value of largest size. A coupling is the size of eQVzz/h, for the isotope's tabulated quadrupole moment Q (Stone, IAEA, INDC(NDS)-0833, 2021). A site's number counts its element's sites in the structure's order.", "Spin–orbit coupling is left out, which can move the gradients at and beside Ir. In our tests it moved some heavy elements' by next to nothing, and Bi's in Bi₂Se₃ by over half.", "The gradients are those of the magnetic state, whose order, uneven filling of the orbitals or slight distortion can give a site a gradient or an asymmetry that the structure's symmetry forbids. Where it makes a site's atoms differ, the largest is given. An NQR line leaves out the hyperfine field of that order, which would split it.", "The remaining notes are on the crystal's structure and ground state.", "The crystal's structure is within 0.1 Å of space group P312.", "In our tests on five chlorides and bromides, the gap in r²SCAN with a U was up to 1.5 eV too narrow.", "With spin–orbit coupling a gap in r²SCAN+U+rVV10 is usually too narrow, so it needn't be nearer the real one than the gap without.", "r²SCAN+U+rVV10 can choose the wrong magnetic order, or give one to a crystal that really has none.", "With a U, an order of the d orbitals can distort a crystal far more than it really does."], "caution": "The crystal's structure or ground state is in some doubt; see the notes after the results.", "values": {"sites": {"K": {"Vzz_1e21_V_per_m2": -1.61, "asymmetry": 0.02, "isotope": "39K", "quadrupole_coupling_size_MHz": 2.35, "highest_NQR_line_MHz": 1.18}, "Co": {"Vzz_1e21_V_per_m2": 8.5, "asymmetry": 0.07, "isotope": "59Co", "quadrupole_coupling_size_MHz": 86.3, "highest_NQR_line_MHz": 18.5}, "Ir": {"Vzz_1e21_V_per_m2": 1.85, "asymmetry": 0.01, "Vzz_axis": "along c", "isotope": "191Ir", "quadrupole_coupling_size_MHz": 36.5, "highest_NQR_line_MHz": 18.2}, "Cl1": {"Vzz_1e21_V_per_m2": 16.9, "asymmetry": 0.75, "isotope": "35Cl", "quadrupole_coupling_size_MHz": 33.5, "highest_NQR_line_MHz": 18.2}, "Cl2": {"Vzz_1e21_V_per_m2": 16.9, "asymmetry": 0.73, "isotope": "35Cl", "quadrupole_coupling_size_MHz": 33.5, "highest_NQR_line_MHz": 18.2}, "Cl3": {"Vzz_1e21_V_per_m2": 16.9, "asymmetry": 0.73, "isotope": "35Cl", "quadrupole_coupling_size_MHz": 33.4, "highest_NQR_line_MHz": 18.2}}}, "structure": {"cell": {"a": 6.174, "b": 10.765, "c": 6.897, "beta": 90.06}, "sites": [["K", "2a", 0, 0, 0], ["Co", "2b", 0, 0.6669, 0.5], ["Ir", "2b", 0, 0.3339, 0.5], ["Cl", "4c", 0.1347, 0.4945, 0.6967], ["Cl", "4c", 0.1709, 0.1839, 0.6958], ["Cl", "4c", 0.1879, 0.8228, 0.6944]], "relaxed_in": "r²SCAN+U+rVV10 (U = 2.3 eV on Co)", "starting_structure": "a calculated one from the Alexandria database"}, "ground_state": {"method": "r²SCAN+U+rVV10", "program": "dft", "energy_above_hull_meV_per_atom": 25, "magnetic_order": "ferromagnetic", "kind_of_order_is_decided_in_this_method": false}, "notes_on_the_results": {"notes": ["By Löwdin's projections in the DFT code, Ir's d orbitals hold 7.65 electrons, and dxy + dx²−y² − (dxz + dyz)/2 − dz² is +0.02, with z along the axis of Vzz. These counts move charge from anions to cations, so they compare only between sites with like neighbours, and to about 0.03 electron. A positive imbalance makes Vzz more positive, but uneven p orbitals, which aren't counted, often outweigh it.", "The gradient at Ir is less sure than the known error says.", "The remaining notes are on the crystal's structure and ground state.", "The crystal's relaxation began in space group P312 with 9 atoms in the primitive cell, and didn't keep that symmetry.", "The magnetic order is undecided, since the lowest states are too close to rank with confidence.", "The electrons with a U may settle in several states, and this is the lowest that a search found in this cell."]}, "run_times": {"this_property": ["r²SCAN+U+rVV10 single point with electric field gradients (9 atoms, 180 k-points, spin-polarised): 5.0 min on 4 vCPUs (Intel Xeon).", "r²SCAN+U+rVV10 single point (9 atoms, 180 k-points, spin-polarised): 19 s on 16 vCPUs (AMD EPYC).", "Together these used 25 vCPU-minutes."]}}